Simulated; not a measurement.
{"formula": "NaV3O7", "space_group": "C2", "property": "Bader charges", "method": {"name": "r²SCAN+U (U = 1 eV on V), with Bader's analysis of the density", "program": "our DFT code", "known_error": "In our tests on over 100 crystals, our DFT code's and VASP's mean charges of an element differed by 0.01 e in the median, and by about 0.3 e at most, in perchlorates, where our DFT code's match a calculation with all the electrons."}, "notes": ["Sites are numbered by element in the order of the structure's list, and are given only where an element's atoms differ by 0.05 e or more.", "A Bader charge is not an oxidation state: in a salt it's usually smaller, and in an alloy it also counts how the atoms share the space.", "Our own script averages the atoms' charges, and gives any maximum of the density on a bond between two like atoms of a non-metal or metalloid to those atoms.", "The remaining notes are on the crystal's structure and ground state.", "In our tests on oxides, the gap in r²SCAN with a U missed measured ones by 0.5 eV on average, and was about as often too wide as too narrow.", "r²SCAN+U can choose the wrong magnetic order, or give one to a crystal that really has none."], "structure": {"cell": {"a": 7.155, "b": 8.337, "c": 4.782, "beta": 102.83}, "sites": [["Na", "2a", 0, 0, 0], ["V", "2a", 0, 0.6146, 0], ["V", "4c", 0.2089, 0.2675, 0.4163], ["O", "2b", 0, 0.1784, 0.5], ["O", "4c", 0.1216, 0.7867, 0.2746], ["O", "4c", 0.1474, 0.4449, 0.2537], ["O", "4c", 0.2197, 0.6376, 0.8127]], "relaxed_in": "r²SCAN+U (U = 1 eV on V)", "starting_structure": "a calculated one from the Open Quantum Materials Database"}, "values": {"mean_charges_e": {"Na": 0.9, "V": 2.22, "O": -1.08}, "charges_of_unlike_sites_e": {"V1": 2.08, "V2": 2.3, "O1": -1.11, "O2": -1.09, "O3": -1.06, "O4": -1.08}, "mean_basin_volumes_Å3": {"Na": 8.4, "V": 7.6, "O": 15.4}}, "ground_state": {"method": "r²SCAN+U", "program": "our DFT code", "energy_above_hull_meV_per_atom": 9, "magnetic_order": "ferromagnetic"}, "run_times": {"this_property": ["Our DFT code, r²SCAN+U single point with Bader charges (11 atoms, 384 k-points, spin-polarised): 82 s on 16 vCPUs (Intel Xeon)."]}}